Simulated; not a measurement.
{"material": "amorphous La₀.₈Ti₀.₂O₁.₆ on 4H-SiC", "family": "amorphous insulators on GaN and silicon carbide", "design": {"channel": "4H-SiC", "host": "La", "guest": "Ti", "share": 0.2, "nitrogen": 0}, "what": "one periodic stack of amorphous La₀.₈Ti₀.₂O₁.₆ and 4H-SiC(0001), with two interfaces", "formula": "La28Ti7C120H24O68Si120", "method": "Quenched from the melt with the learned potential PET-MAD, and partly relaxed in r²SCAN with the channel's inner planes held. The barriers use this stack's line-up, HSE06 edges for the channel, and dielectric-dependent PBE0 edges for the vibrating glass. The channel is two mirrored halves, whose backs are capped with hydrogen and face each other across a gap.", "check_against_measurements": {"summary": "Barriers for holes were compared with 18 photoemission values from three groups, mostly of simple oxides on GaN. A change of insulator within one group's values was 0.63 eV off, against 1.03 eV for predicting no change, but among the metal oxides alone it was hardly better than predicting no change. Barriers for electrons failed the same check (1.6 eV off, no better than no change), and oxynitrides, the interface's own dipole and the other properties are unchecked.", "properties": {"barrier for holes": {"bar": "missed, with an error in a change of 0.63 eV, where 0.5 was allowed and predicting no change gives 1.03", "least_change_taken_as_resolved": "0.65 eV"}}, "failed": {"barrier for electrons": "an error in a change of 1.63 eV, against a bar of 0.50 and 1.60 for predicting no change"}}, "known_limit": "Against 12 measured cases on GaN and SiC, ten of this method's conduction edges were within about 0.8 eV, as often high as low. MgO's was about 3 eV too low, and that of an oxide of Al and Ti 1.5 eV too high. So a change in the barrier for electrons between insulators was no better than predicting none.", "caveats": ["By our own rule, a cell is partly crystallised if its cations' strongest Bragg peak is over half a perfect crystal's. Glassy ones have 0.15 to 0.4 of it, and some lie between.", "The hybrid's gaps of these glasses can miss those of real films by about 2 eV either way. Silica's is 9.9 eV against a measured 8.9 (Afanas'ev and Stesmans, 2000), and MgO's barriers on GaN are 2.3 eV for holes and 0.1 for electrons, against a measured 1.2 and 2.8 (Supardan and colleagues, 2019)."], "quench_ps": 13.8, "partly_crystallised": false, "strongest_bragg_peak_of_the_cations": 0.452, "barriers_ev": {"electrons": 0.111, "holes": 2.205}, "r2scan_gap_at_one_k_point_ev": 0.941, "largest_force_left_ev_angstrom": 0.145, "structure_from_learned_potential": {"lattice_angstrom": [[9.228, 5.328, 0.0], [-9.228, 5.328, 0.0], [0.0, 0.0, 46.474]], "sites_fractional": [["Si", 0.0053, 0.5001, 0.5894], ["Si", 0.1702, 0.8319, 0.589], ["Si", 0.9979, 0.9952, 0.5901], ["Si", 0.168, 0.3297, 0.5914], ["Si", 0.3357, 0.6668, 0.5911], ["Si", 0.3334, 0.166, 0.59], ["Si", 0.4989, 0.496, 0.5912], ["Si", 0.6691, 0.8376, 0.591], ["Si", 0.5048, 0.0048, 0.5897], ["Si", 0.6694, 0.3371, 0.5901], ["Si", 0.8324, 0.6668, 0.5785], ["Si", 0.8355, 0.1668, 0.5907], ["C", 0.17, 0.6663, 0.5759], ["C", 0.3348, 0.0001, 0.5763], ["C", 0.1655, 0.1631, 0.5766], ["C", 0.3342, 0.4989, 0.5771], ["C", 0.5015, 0.8346, 0.5769], ["C", 0.5011, 0.3328, 0.5764], ["C", 0.6644, 0.6668, 0.5763], ["C", 0.8346, 0.0005, 0.5762], ["C", 0.6707, 0.1707, 0.5763], ["C", 0.8369, 0.5009, 0.5754], ["C", 0.0029, 0.8326, 0.575], ["C", 0.0023, 0.3326, 0.5767], ["Si", 0.1679, 0.6665, 0.5355], ["Si", 0.3339, 0.0001, 0.5356], ["Si", 0.1663, 0.1666, 0.536], ["Si", 0.3329, 0.4994, 0.5363], ["Si", 0.5002, 0.8337, 0.5361], ["Si", 0.4994, 0.3327, 0.5358], ["Si", 0.6648, 0.6667, 0.5348], ["Si", 0.8334, 0.0008, 0.5358], ["Si", 0.6672, 0.1671, 0.5358], ["Si", 0.834, 0.4989, 0.5344], ["Si", 0.0017, 0.8344, 0.5342], ["Si", 0.0008, 0.333, 0.536], ["C", 0.1667, 0.5, 0.5221], ["C", 0.3333, 0.8333, 0.5221], ["C", 0.1667, 1.0, 0.5221], ["C", 0.3333, 0.3333, 0.5221], ["C", 0.5, 0.6667, 0.5221], ["C", 0.5, 0.1667, 0.5221], ["C", 0.6667, 0.5, 0.5221], ["C", 0.8333, 0.8333, 0.5221], ["C", 0.6667, 1.0, 0.5221], ["C", 0.8333, 0.3333, 0.5221], ["C", 0.0, 0.6667, 0.5221], ["C", 0.0, 0.1667, 0.5221], ["Si", 0.1667, 0.5, 0.4813], ["Si", 0.3333, 0.8333, 0.4813], ["Si", 0.1667, 1.0, 0.4813], ["Si", 0.3333, 0.3333, 0.4813], ["Si", 0.5, 0.6667, 0.4813], ["Si", 0.5, 0.1667, 0.4813], ["Si", 0.6667, 0.5, 0.4813], ["Si", 0.8333, 0.8333, 0.4813], ["Si", 0.6667, 1.0, 0.4813], ["Si", 0.8333, 0.3333, 0.4813], ["Si", 0.0, 0.6667, 0.4813], ["Si", 0.0, 0.1667, 0.4813], ["C", 0.1667, 0.6667, 0.4677], ["C", 0.3333, 0.0, 0.4677], ["C", 0.1667, 0.1667, 0.4677], ["C", 0.3333, 0.5, 0.4677], ["C", 0.5, 0.8333, 0.4677], ["C", 0.5, 0.3333, 0.4677], ["C", 0.6667, 0.6667, 0.4677], ["C", 0.8333, 0.0, 0.4677], ["C", 0.6667, 0.1667, 0.4677], ["C", 0.8333, 0.5, 0.4677], ["C", 0.0, 0.8333, 0.4677], ["C", 0.0, 0.3333, 0.4677], ["Si", 0.1667, 0.6667, 0.4271], ["Si", 0.3333, 0.0, 0.4271], ["Si", 0.1667, 0.1667, 0.4271], ["Si", 0.3333, 0.5, 0.4271], ["Si", 0.5, 0.8333, 0.4271], ["Si", 0.5, 0.3333, 0.4271], ["Si", 0.6667, 0.6667, 0.4271], ["Si", 0.8333, 0.0, 0.4271], ["Si", 0.6667, 0.1667, 0.4271], ["Si", 0.8333, 0.5, 0.4271], ["Si", 0.0, 0.8333, 0.4271], ["Si", 0.0, 0.3333, 0.4271], ["C", 1.0, 0.5, 0.4137], ["C", 0.1667, 0.8333, 0.4137], ["C", 0.0, 0.0, 0.4137], ["C", 0.1667, 0.3333, 0.4137], ["C", 0.3333, 0.6667, 0.4137], ["C", 0.3333, 0.1667, 0.4137], ["C", 0.5, 0.5, 0.4137], ["C", 0.6667, 0.8333, 0.4137], ["C", 0.5, 1.0, 0.4137], ["C", 0.6667, 0.3333, 0.4137], ["C", 0.8333, 0.6667, 0.4137], ["C", 0.8333, 0.1667, 0.4137], ["Si", 1.0, 0.5, 0.373], ["Si", 0.1667, 0.8333, 0.373], ["Si", 0.0, 0.0, 0.373], ["Si", 0.1667, 0.3333, 0.373], ["Si", 0.3333, 0.6667, 0.373], ["Si", 0.3333, 0.1667, 0.373], ["Si", 0.5, 0.5, 0.373], ["Si", 0.6667, 0.8333, 0.373], ["Si", 0.5, 1.0, 0.373], ["Si", 0.6667, 0.3333, 0.373], ["Si", 0.8333, 0.6667, 0.373], ["Si", 0.8333, 0.1667, 0.373], ["C", 0.1667, 0.6667, 0.3594], ["C", 0.3333, 0.0, 0.3594], ["C", 0.1667, 0.1667, 0.3594], ["C", 0.3333, 0.5, 0.3594], ["C", 0.5, 0.8333, 0.3594], ["C", 0.5, 0.3333, 0.3594], ["C", 0.6667, 0.6667, 0.3594], ["C", 0.8333, 0.0, 0.3594], ["C", 0.6667, 0.1667, 0.3594], ["C", 0.8333, 0.5, 0.3594], ["C", 0.0, 0.8333, 0.3594], ["C", 0.0, 0.3333, 0.3594], ["H", 0.1667, 0.6667, 0.3364], ["H", 0.3333, 0.0, 0.3364], ["H", 0.1667, 0.1667, 0.3364], ["H", 0.3333, 0.5, 0.3364], ["H", 0.5, 0.8333, 0.3364], ["H", 0.5, 0.3333, 0.3364], ["H", 0.6667, 0.6667, 0.3364], ["H", 0.8333, 0.0, 0.3364], ["H", 0.6667, 0.1667, 0.3364], ["H", 0.8333, 0.5, 0.3364], ["H", 0.0, 0.8333, 0.3364], ["H", 0.0, 0.3333, 0.3364], ["Si", 0.9979, 0.5081, 0.0006], ["Si", 0.163, 0.8393, 0.9986], ["Si", 0.9906, 0.9986, 0.9997], ["Si", 0.1709, 0.3313, 0.9997], ["Si", 0.3293, 0.6639, 0.9978], ["Si", 0.3382, 0.17, 0.0003], ["Si", 0.5001, 0.4987, 0.0004], ["Si", 0.662, 0.8331, 0.0002], ["Si", 0.5004, 0.0024, 0.9977], ["Si", 0.6717, 0.3421, 1.0], ["Si", 0.8293, 0.6724, 0.0015], ["Si", 0.8357, 0.1752, 0.9985], ["C", 0.1674, 0.6723, 0.0122], ["C", 0.3342, 0.0013, 0.0124], ["C", 0.1654, 0.1635, 0.0128], ["C", 0.3328, 0.5007, 0.0129], ["C", 0.495, 0.8332, 0.012], ["C", 0.5022, 0.3347, 0.0141], ["C", 0.6623, 0.6684, 0.0144], ["C", 0.8286, 0.0039, 0.013], ["C", 0.667, 0.1701, 0.012], ["C", 0.8334, 0.5059, 0.0145], ["C", 0.9982, 0.8372, 0.0136], ["C", 0.0036, 0.339, 0.0122], ["Si", 0.1673, 0.668, 0.0536], ["Si", 0.3336, 1.0, 0.0537], ["Si", 0.1664, 0.1658, 0.054], ["Si", 0.3332, 0.5005, 0.0539], ["Si", 0.4986, 0.8332, 0.0535], ["Si", 0.5005, 0.3334, 0.0544], ["Si", 0.6657, 0.6669, 0.0546], ["Si", 0.8324, 0.0008, 0.0539], ["Si", 0.6665, 0.1668, 0.0535], ["Si", 0.8332, 0.5008, 0.0546], ["Si", 0.0002, 0.8343, 0.0542], ["Si", 0.0007, 0.3342, 0.0537], ["C", 0.1667, 0.5, 0.0676], ["C", 0.3333, 0.8333, 0.0676], ["C", 0.1667, 1.0, 0.0676], ["C", 0.3333, 0.3333, 0.0676], ["C", 0.5, 0.6667, 0.0676], ["C", 0.5, 0.1667, 0.0676], ["C", 0.6667, 0.5, 0.0676], ["C", 0.8333, 0.8333, 0.0676], ["C", 0.6667, 1.0, 0.0676], ["C", 0.8333, 0.3333, 0.0676], ["C", 0.0, 0.6667, 0.0676], ["C", 0.0, 0.1667, 0.0676], ["Si", 0.1667, 0.5, 0.1084], ["Si", 0.3333, 0.8333, 0.1084], ["Si", 0.1667, 1.0, 0.1084], ["Si", 0.3333, 0.3333, 0.1084], ["Si", 0.5, 0.6667, 0.1084], ["Si", 0.5, 0.1667, 0.1084], ["Si", 0.6667, 0.5, 0.1084], ["Si", 0.8333, 0.8333, 0.1084], ["Si", 0.6667, 1.0, 0.1084], ["Si", 0.8333, 0.3333, 0.1084], ["Si", 0.0, 0.6667, 0.1084], ["Si", 0.0, 0.1667, 0.1084], ["C", 0.1667, 0.6667, 0.1219], ["C", 0.3333, 0.0, 0.1219], ["C", 0.1667, 0.1667, 0.1219], ["C", 0.3333, 0.5, 0.1219], ["C", 0.5, 0.8333, 0.1219], ["C", 0.5, 0.3333, 0.1219], ["C", 0.6667, 0.6667, 0.1219], ["C", 0.8333, 0.0, 0.1219], ["C", 0.6667, 0.1667, 0.1219], ["C", 0.8333, 0.5, 0.1219], ["C", 0.0, 0.8333, 0.1219], ["C", 0.0, 0.3333, 0.1219], ["Si", 0.1667, 0.6667, 0.1625], ["Si", 0.3333, 0.0, 0.1625], ["Si", 0.1667, 0.1667, 0.1625], ["Si", 0.3333, 0.5, 0.1625], ["Si", 0.5, 0.8333, 0.1625], ["Si", 0.5, 0.3333, 0.1625], ["Si", 0.6667, 0.6667, 0.1625], ["Si", 0.8333, 0.0, 0.1625], ["Si", 0.6667, 0.1667, 0.1625], ["Si", 0.8333, 0.5, 0.1625], ["Si", 0.0, 0.8333, 0.1625], ["Si", 0.0, 0.3333, 0.1625], ["C", 1.0, 0.5, 0.176], ["C", 0.1667, 0.8333, 0.176], ["C", 0.0, 0.0, 0.176], ["C", 0.1667, 0.3333, 0.176], ["C", 0.3333, 0.6667, 0.176], ["C", 0.3333, 0.1667, 0.176], ["C", 0.5, 0.5, 0.176], ["C", 0.6667, 0.8333, 0.176], ["C", 0.5, 1.0, 0.176], ["C", 0.6667, 0.3333, 0.176], ["C", 0.8333, 0.6667, 0.176], ["C", 0.8333, 0.1667, 0.176], ["Si", 1.0, 0.5, 0.2167], ["Si", 0.1667, 0.8333, 0.2167], ["Si", 0.0, 0.0, 0.2167], ["Si", 0.1667, 0.3333, 0.2167], ["Si", 0.3333, 0.6667, 0.2167], ["Si", 0.3333, 0.1667, 0.2167], ["Si", 0.5, 0.5, 0.2167], ["Si", 0.6667, 0.8333, 0.2167], ["Si", 0.5, 1.0, 0.2167], ["Si", 0.6667, 0.3333, 0.2167], ["Si", 0.8333, 0.6667, 0.2167], ["Si", 0.8333, 0.1667, 0.2167], ["C", 0.1667, 0.6667, 0.2303], ["C", 0.3333, 0.0, 0.2303], ["C", 0.1667, 0.1667, 0.2303], ["C", 0.3333, 0.5, 0.2303], ["C", 0.5, 0.8333, 0.2303], ["C", 0.5, 0.3333, 0.2303], ["C", 0.6667, 0.6667, 0.2303], ["C", 0.8333, 0.0, 0.2303], ["C", 0.6667, 0.1667, 0.2303], ["C", 0.8333, 0.5, 0.2303], ["C", 0.0, 0.8333, 0.2303], ["C", 0.0, 0.3333, 0.2303], ["H", 0.1667, 0.6667, 0.2533], ["H", 0.3333, 0.0, 0.2533], ["H", 0.1667, 0.1667, 0.2533], ["H", 0.3333, 0.5, 0.2533], ["H", 0.5, 0.8333, 0.2533], ["H", 0.5, 0.3333, 0.2533], ["H", 0.6667, 0.6667, 0.2533], ["H", 0.8333, 0.0, 0.2533], ["H", 0.6667, 0.1667, 0.2533], ["H", 0.8333, 0.5, 0.2533], ["H", 0.0, 0.8333, 0.2533], ["H", 0.0, 0.3333, 0.2533], ["Ti", 0.9014, 0.3076, 0.7229], ["O", 0.8132, 0.6201, 0.7704], ["O", 0.8065, 0.9888, 0.8587], ["La", 0.2942, 0.8215, 0.9289], ["La", 0.3405, 0.8715, 0.6579], ["La", 0.9162, 0.6692, 0.6426], ["Ti", 0.8048, 0.8218, 0.8716], ["O", 0.1593, 0.8239, 0.624], ["O", 0.3023, 0.0291, 0.906], ["O", 0.5013, 0.3667, 0.7621], ["O", 0.9896, 0.5196, 0.9652], ["O", 0.1689, 0.3224, 0.6263], ["O", 0.3332, 0.8851, 0.8445], ["O", 0.3798, 0.6561, 0.7511], ["O", 0.0262, 0.1954, 0.909], ["O", 0.3521, 0.1361, 0.8042], ["La", 0.1311, 0.4614, 0.6606], ["La", 0.1545, 0.0973, 0.935], ["O", 0.8471, 0.1932, 0.9627], ["O", 0.7138, 0.4758, 0.8294], ["O", 0.7519, 0.8784, 0.7722], ["La", 0.6275, 0.8837, 0.731], ["O", 0.8194, 0.6831, 0.967], ["La", 0.4177, 0.7283, 0.8614], ["O", 0.2208, 0.3235, 0.7748], ["La", 0.4436, 0.9531, 0.7985], ["Ti", 0.3195, 0.246, 0.6598], ["O", 0.4817, 0.9811, 0.7465], ["La", 0.5303, 0.6593, 0.6613], ["O", 0.834, 0.1625, 0.6258], ["La", 0.7458, 0.3868, 0.7885], ["O", 0.3331, 0.1682, 0.625], ["O", 0.9563, 0.7937, 0.8638], ["O", 0.5828, 0.6402, 0.7143], ["La", 0.8147, 0.6593, 0.7173], ["O", 0.318, 0.6766, 0.6856], ["La", 0.0725, 0.4066, 0.937], ["O", 0.4287, 0.4597, 0.8156], ["O", 0.2711, 0.9467, 0.7018], ["La", 0.2235, 0.5506, 0.7943], ["O", 0.1507, 0.0972, 0.6761], ["O", 0.6921, 0.145, 0.8115], ["La", 0.2024, 0.9912, 0.8511], ["O", 0.9676, 0.9941, 0.9643], ["Ti", 0.0179, 0.7385, 0.781], ["La", 0.5242, 0.4212, 0.8628], ["La", 0.8734, 0.0013, 0.662], ["O", 0.0032, 0.506, 0.6243], ["O", 0.8591, 0.1441, 0.7417], ["La", 0.9891, 0.0696, 0.7721], ["O", 0.6284, 0.9665, 0.6814], ["O", 0.6878, 0.361, 0.9647], ["O", 0.5114, 0.0196, 0.6247], ["O", 0.1824, 0.5447, 0.8439], ["La", 0.5155, 0.6314, 0.9316], ["O", 0.9943, 0.6401, 0.6844], ["O", 0.5057, 0.4978, 0.6257], ["O", 0.8871, 0.3057, 0.8597], ["O", 0.084, 0.4558, 0.7314], ["Ti", 0.3675, 0.3068, 0.7915], ["O", 0.0776, 0.602, 0.9035], ["Ti", 0.8252, 0.1492, 0.8367], ["O", 0.7761, 0.7938, 0.9095], ["La", 0.765, 0.0016, 0.9315], ["La", 0.3506, 0.458, 0.7287], ["O", 0.9817, 0.959, 0.624], ["O", 0.9833, 0.5544, 0.8016], ["O", 0.6708, 0.8356, 0.6255], ["La", 0.6531, 0.6835, 0.8016], ["O", 0.5034, 0.0073, 0.9615], ["O", 0.4634, 0.7475, 0.8114], ["O", 0.333, 0.6696, 0.6263], ["La", 0.533, 0.2103, 0.9326], ["La", 0.8618, 0.5893, 0.9315], ["O", 0.1803, 0.3179, 0.9643], ["O", 0.3657, 0.5059, 0.8886], ["O", 0.6394, 0.6875, 0.854], ["O", 0.0488, 0.8077, 0.7413], ["O", 0.1566, 0.8508, 0.9631], ["Ti", 0.1214, 0.9897, 0.7113], ["O", 0.5, 0.4878, 0.9656], ["O", 0.3529, 0.177, 0.9646], ["O", 0.6932, 0.3629, 0.6243], ["La", 0.9666, 0.5568, 0.8546], ["O", 0.6573, 0.4227, 0.9027], ["O", 0.6525, 0.8285, 0.9647], ["La", 0.2209, 0.7287, 0.7277], ["O", 0.0229, 0.8804, 0.8018], ["O", 0.4656, 0.2348, 0.6786], ["La", 0.469, 0.1686, 0.7275], ["O", 0.7824, 0.7333, 0.6692], ["O", 0.219, 0.1331, 0.7357], ["La", 0.6853, 0.2035, 0.6581], ["O", 0.9873, 0.1954, 0.8169], ["O", 0.7456, 0.3382, 0.7289], ["O", 0.3248, 0.4069, 0.6775], ["O", 0.2113, 0.7657, 0.7793], ["O", 0.9103, 0.272, 0.6842], ["O", 0.5136, 0.8438, 0.9075], ["La", 0.1417, 0.3261, 0.8662], ["O", 0.3202, 0.6496, 0.9615], ["O", 0.2827, 0.2261, 0.8598], ["O", 0.9248, 0.9308, 0.7125]]}, "structure_after_r2scan": {"lattice_angstrom": [[9.228, 5.328, 0.0], [-9.228, 5.328, 0.0], [0.0, 0.0, 46.474]], "sites_fractional": [["Si", 0.0044, 0.4993, 0.5901], ["Si", 0.1686, 0.8303, 0.5895], ["Si", 0.9977, 0.9944, 0.5902], ["Si", 0.1673, 0.3296, 0.5913], ["Si", 0.335, 0.6659, 0.5914], ["Si", 0.3329, 0.1641, 0.5895], ["Si", 0.4953, 0.4911, 0.5919], ["Si", 0.6683, 0.8368, 0.591], ["Si", 0.5041, 0.0043, 0.5899], ["Si", 0.6686, 0.3369, 0.5902], ["Si", 0.8322, 0.6661, 0.5795], ["Si", 0.8347, 0.1657, 0.5906], ["C", 0.169, 0.6651, 0.5763], ["C", 0.3337, 0.9982, 0.5764], ["C", 0.1651, 0.1628, 0.5767], ["C", 0.3341, 0.4985, 0.5774], ["C", 0.5009, 0.834, 0.5771], ["C", 0.5005, 0.3317, 0.5763], ["C", 0.6628, 0.664, 0.5774], ["C", 0.8341, 0.9994, 0.5763], ["C", 0.6701, 0.1701, 0.5765], ["C", 0.8365, 0.5003, 0.5756], ["C", 0.0022, 0.8318, 0.5751], ["C", 0.0015, 0.3322, 0.5769], ["Si", 0.1679, 0.6662, 0.5358], ["Si", 0.3337, 0.9995, 0.5357], ["Si", 0.1659, 0.1664, 0.5361], ["Si", 0.333, 0.4993, 0.5365], ["Si", 0.5, 0.8338, 0.5362], ["Si", 0.4993, 0.3325, 0.5358], ["Si", 0.6644, 0.666, 0.535], ["Si", 0.8333, 0.0007, 0.5359], ["Si", 0.6669, 0.167, 0.5359], ["Si", 0.8341, 0.4991, 0.5344], ["Si", 0.0015, 0.834, 0.5343], ["Si", 0.0008, 0.3331, 0.5361], ["C", 0.1667, 0.5, 0.5221], ["C", 0.3333, 0.8333, 0.5221], ["C", 0.1667, 1.0, 0.5221], ["C", 0.3333, 0.3333, 0.5221], ["C", 0.5, 0.6667, 0.5221], ["C", 0.5, 0.1667, 0.5221], ["C", 0.6667, 0.5, 0.5221], ["C", 0.8333, 0.8333, 0.5221], ["C", 0.6667, 1.0, 0.5221], ["C", 0.8333, 0.3333, 0.5221], ["C", 0.0, 0.6667, 0.5221], ["C", 0.0, 0.1667, 0.5221], ["Si", 0.1667, 0.5, 0.4813], ["Si", 0.3333, 0.8333, 0.4813], ["Si", 0.1667, 1.0, 0.4813], ["Si", 0.3333, 0.3333, 0.4813], ["Si", 0.5, 0.6667, 0.4813], ["Si", 0.5, 0.1667, 0.4813], ["Si", 0.6667, 0.5, 0.4813], ["Si", 0.8333, 0.8333, 0.4813], ["Si", 0.6667, 1.0, 0.4813], ["Si", 0.8333, 0.3333, 0.4813], ["Si", 0.0, 0.6667, 0.4813], ["Si", 0.0, 0.1667, 0.4813], ["C", 0.1667, 0.6667, 0.4677], ["C", 0.3333, 0.0, 0.4677], ["C", 0.1667, 0.1667, 0.4677], ["C", 0.3333, 0.5, 0.4677], ["C", 0.5, 0.8333, 0.4677], ["C", 0.5, 0.3333, 0.4677], ["C", 0.6667, 0.6667, 0.4677], ["C", 0.8333, 0.0, 0.4677], ["C", 0.6667, 0.1667, 0.4677], ["C", 0.8333, 0.5, 0.4677], ["C", 0.0, 0.8333, 0.4677], ["C", 0.0, 0.3333, 0.4677], ["Si", 0.1667, 0.6667, 0.4271], ["Si", 0.3333, 0.0, 0.4271], ["Si", 0.1667, 0.1667, 0.4271], ["Si", 0.3333, 0.5, 0.4271], ["Si", 0.5, 0.8333, 0.4271], ["Si", 0.5, 0.3333, 0.4271], ["Si", 0.6667, 0.6667, 0.4271], ["Si", 0.8333, 0.0, 0.4271], ["Si", 0.6667, 0.1667, 0.4271], ["Si", 0.8333, 0.5, 0.4271], ["Si", 0.0, 0.8333, 0.4271], ["Si", 0.0, 0.3333, 0.4271], ["C", 1.0, 0.5, 0.4137], ["C", 0.1667, 0.8333, 0.4137], ["C", 0.0, 0.0, 0.4137], ["C", 0.1667, 0.3333, 0.4137], ["C", 0.3333, 0.6667, 0.4137], ["C", 0.3333, 0.1667, 0.4137], ["C", 0.5, 0.5, 0.4137], ["C", 0.6667, 0.8333, 0.4137], ["C", 0.5, 1.0, 0.4137], ["C", 0.6667, 0.3333, 0.4137], ["C", 0.8333, 0.6667, 0.4137], ["C", 0.8333, 0.1667, 0.4137], ["Si", 1.0, 0.5, 0.373], ["Si", 0.1667, 0.8333, 0.373], ["Si", 0.0, 0.0, 0.373], ["Si", 0.1667, 0.3333, 0.373], ["Si", 0.3333, 0.6667, 0.373], ["Si", 0.3333, 0.1667, 0.373], ["Si", 0.5, 0.5, 0.373], ["Si", 0.6667, 0.8333, 0.373], ["Si", 0.5, 1.0, 0.373], ["Si", 0.6667, 0.3333, 0.373], ["Si", 0.8333, 0.6667, 0.373], ["Si", 0.8333, 0.1667, 0.373], ["C", 0.1667, 0.6667, 0.3594], ["C", 0.3333, 0.0, 0.3594], ["C", 0.1667, 0.1667, 0.3594], ["C", 0.3333, 0.5, 0.3594], ["C", 0.5, 0.8333, 0.3594], ["C", 0.5, 0.3333, 0.3594], ["C", 0.6667, 0.6667, 0.3594], ["C", 0.8333, 0.0, 0.3594], ["C", 0.6667, 0.1667, 0.3594], ["C", 0.8333, 0.5, 0.3594], ["C", 0.0, 0.8333, 0.3594], ["C", 0.0, 0.3333, 0.3594], ["H", 0.1667, 0.6667, 0.3364], ["H", 0.3333, 0.0, 0.3364], ["H", 0.1667, 0.1667, 0.3364], ["H", 0.3333, 0.5, 0.3364], ["H", 0.5, 0.8333, 0.3364], ["H", 0.5, 0.3333, 0.3364], ["H", 0.6667, 0.6667, 0.3364], ["H", 0.8333, 0.0, 0.3364], ["H", 0.6667, 0.1667, 0.3364], ["H", 0.8333, 0.5, 0.3364], ["H", 0.0, 0.8333, 0.3364], ["H", 0.0, 0.3333, 0.3364], ["Si", 0.9973, 0.5066, 0.0003], ["Si", 0.1629, 0.8382, 0.9995], ["Si", 0.9905, 0.9963, 0.9997], ["Si", 0.1712, 0.3318, 0.9992], ["Si", 0.3286, 0.6632, 0.9992], ["Si", 0.3381, 0.1683, 0.0005], ["Si", 0.5021, 0.4979, 0.0009], ["Si", 0.6607, 0.829, 0.0005], ["Si", 0.4972, 0.9969, 0.9988], ["Si", 0.6691, 0.3376, 0.9999], ["Si", 0.8307, 0.6706, 0.0017], ["Si", 0.8308, 0.1683, 0.9985], ["C", 0.1659, 0.6703, 0.0129], ["C", 0.3333, 0.0, 0.0133], ["C", 0.1651, 0.1632, 0.0124], ["C", 0.3332, 0.4992, 0.0131], ["C", 0.4952, 0.8307, 0.013], ["C", 0.5015, 0.3328, 0.0143], ["C", 0.6638, 0.6668, 0.0148], ["C", 0.8278, 0.0005, 0.013], ["C", 0.665, 0.1668, 0.0123], ["C", 0.8319, 0.5026, 0.0143], ["C", 0.9981, 0.8359, 0.0142], ["C", 0.0012, 0.3357, 0.0115], ["Si", 0.1668, 0.6677, 0.0538], ["Si", 0.3335, 0.9998, 0.0539], ["Si", 0.1663, 0.1656, 0.0537], ["Si", 0.3333, 0.5, 0.0539], ["Si", 0.4987, 0.8327, 0.0538], ["Si", 0.5005, 0.333, 0.0544], ["Si", 0.6659, 0.6666, 0.0546], ["Si", 0.8321, 0.0001, 0.0539], ["Si", 0.6661, 0.1663, 0.0535], ["Si", 0.8328, 0.5002, 0.0544], ["Si", 1.0, 0.8341, 0.0543], ["Si", 0.0003, 0.3336, 0.0533], ["C", 0.1667, 0.5, 0.0676], ["C", 0.3333, 0.8333, 0.0676], ["C", 0.1667, 1.0, 0.0676], ["C", 0.3333, 0.3333, 0.0676], ["C", 0.5, 0.6667, 0.0676], ["C", 0.5, 0.1667, 0.0676], ["C", 0.6667, 0.5, 0.0676], ["C", 0.8333, 0.8333, 0.0676], ["C", 0.6667, 1.0, 0.0676], ["C", 0.8333, 0.3333, 0.0676], ["C", 0.0, 0.6667, 0.0676], ["C", 0.0, 0.1667, 0.0676], ["Si", 0.1667, 0.5, 0.1084], ["Si", 0.3333, 0.8333, 0.1084], ["Si", 0.1667, 1.0, 0.1084], ["Si", 0.3333, 0.3333, 0.1084], ["Si", 0.5, 0.6667, 0.1084], ["Si", 0.5, 0.1667, 0.1084], ["Si", 0.6667, 0.5, 0.1084], ["Si", 0.8333, 0.8333, 0.1084], ["Si", 0.6667, 1.0, 0.1084], ["Si", 0.8333, 0.3333, 0.1084], ["Si", 0.0, 0.6667, 0.1084], ["Si", 0.0, 0.1667, 0.1084], ["C", 0.1667, 0.6667, 0.1219], ["C", 0.3333, 0.0, 0.1219], ["C", 0.1667, 0.1667, 0.1219], ["C", 0.3333, 0.5, 0.1219], ["C", 0.5, 0.8333, 0.1219], ["C", 0.5, 0.3333, 0.1219], ["C", 0.6667, 0.6667, 0.1219], ["C", 0.8333, 0.0, 0.1219], ["C", 0.6667, 0.1667, 0.1219], ["C", 0.8333, 0.5, 0.1219], ["C", 0.0, 0.8333, 0.1219], ["C", 0.0, 0.3333, 0.1219], ["Si", 0.1667, 0.6667, 0.1625], ["Si", 0.3333, 0.0, 0.1625], ["Si", 0.1667, 0.1667, 0.1625], ["Si", 0.3333, 0.5, 0.1625], ["Si", 0.5, 0.8333, 0.1625], ["Si", 0.5, 0.3333, 0.1625], ["Si", 0.6667, 0.6667, 0.1625], ["Si", 0.8333, 0.0, 0.1625], ["Si", 0.6667, 0.1667, 0.1625], ["Si", 0.8333, 0.5, 0.1625], ["Si", 0.0, 0.8333, 0.1625], ["Si", 0.0, 0.3333, 0.1625], ["C", 1.0, 0.5, 0.176], ["C", 0.1667, 0.8333, 0.176], ["C", 0.0, 0.0, 0.176], ["C", 0.1667, 0.3333, 0.176], ["C", 0.3333, 0.6667, 0.176], ["C", 0.3333, 0.1667, 0.176], ["C", 0.5, 0.5, 0.176], ["C", 0.6667, 0.8333, 0.176], ["C", 0.5, 1.0, 0.176], ["C", 0.6667, 0.3333, 0.176], ["C", 0.8333, 0.6667, 0.176], ["C", 0.8333, 0.1667, 0.176], ["Si", 1.0, 0.5, 0.2167], ["Si", 0.1667, 0.8333, 0.2167], ["Si", 0.0, 0.0, 0.2167], ["Si", 0.1667, 0.3333, 0.2167], ["Si", 0.3333, 0.6667, 0.2167], ["Si", 0.3333, 0.1667, 0.2167], ["Si", 0.5, 0.5, 0.2167], ["Si", 0.6667, 0.8333, 0.2167], ["Si", 0.5, 1.0, 0.2167], ["Si", 0.6667, 0.3333, 0.2167], ["Si", 0.8333, 0.6667, 0.2167], ["Si", 0.8333, 0.1667, 0.2167], ["C", 0.1667, 0.6667, 0.2303], ["C", 0.3333, 0.0, 0.2303], ["C", 0.1667, 0.1667, 0.2303], ["C", 0.3333, 0.5, 0.2303], ["C", 0.5, 0.8333, 0.2303], ["C", 0.5, 0.3333, 0.2303], ["C", 0.6667, 0.6667, 0.2303], ["C", 0.8333, 0.0, 0.2303], ["C", 0.6667, 0.1667, 0.2303], ["C", 0.8333, 0.5, 0.2303], ["C", 0.0, 0.8333, 0.2303], ["C", 0.0, 0.3333, 0.2303], ["H", 0.1667, 0.6667, 0.2533], ["H", 0.3333, 0.0, 0.2533], ["H", 0.1667, 0.1667, 0.2533], ["H", 0.3333, 0.5, 0.2533], ["H", 0.5, 0.8333, 0.2533], ["H", 0.5, 0.3333, 0.2533], ["H", 0.6667, 0.6667, 0.2533], ["H", 0.8333, 0.0, 0.2533], ["H", 0.6667, 0.1667, 0.2533], ["H", 0.8333, 0.5, 0.2533], ["H", 0.0, 0.8333, 0.2533], ["H", 0.0, 0.3333, 0.2533], ["Ti", 0.9034, 0.2943, 0.7226], ["O", 0.8052, 0.5939, 0.7716], ["O", 0.7777, 0.958, 0.8639], ["La", 0.2642, 0.7916, 0.9295], ["La", 0.3413, 0.87, 0.6576], ["La", 0.9153, 0.6676, 0.6449], ["Ti", 0.7909, 0.7927, 0.8721], ["O", 0.1563, 0.8214, 0.6245], ["O", 0.2913, 0.0051, 0.9086], ["O", 0.5009, 0.3581, 0.7636], ["O", 0.9906, 0.5194, 0.9651], ["O", 0.1701, 0.325, 0.6263], ["O", 0.3315, 0.874, 0.8455], ["O", 0.3755, 0.6527, 0.752], ["O", 0.0143, 0.1736, 0.9093], ["O", 0.3275, 0.1145, 0.804], ["La", 0.1315, 0.4595, 0.6609], ["La", 0.1588, 0.0924, 0.9351], ["O", 0.8318, 0.1735, 0.9623], ["O", 0.7071, 0.4347, 0.8311], ["O", 0.7555, 0.8426, 0.7654], ["La", 0.6123, 0.8768, 0.7311], ["O", 0.8278, 0.6836, 0.9673], ["La", 0.4207, 0.7159, 0.8613], ["O", 0.2082, 0.3087, 0.7751], ["La", 0.4323, 0.9363, 0.799], ["Ti", 0.3459, 0.2777, 0.6557], ["O", 0.4693, 0.9769, 0.7471], ["La", 0.531, 0.6645, 0.662], ["O", 0.8328, 0.1612, 0.6258], ["La", 0.7422, 0.3592, 0.7888], ["O", 0.337, 0.1673, 0.6244], ["O", 0.9502, 0.7723, 0.869], ["O", 0.5773, 0.6422, 0.7145], ["La", 0.82, 0.684, 0.72], ["O", 0.3151, 0.6806, 0.687], ["La", 0.0371, 0.3745, 0.937], ["O", 0.416, 0.4362, 0.8163], ["O", 0.267, 0.9501, 0.7002], ["La", 0.2159, 0.5357, 0.7949], ["O", 0.164, 0.1316, 0.6722], ["O", 0.6853, 0.1127, 0.8119], ["La", 0.1881, 0.9681, 0.8511], ["O", 0.9688, 0.9925, 0.9643], ["Ti", 0.005, 0.7148, 0.7835], ["La", 0.5176, 0.3986, 0.8631], ["La", 0.8734, 0.0054, 0.6607], ["O", 0.0005, 0.5039, 0.6252], ["O", 0.8682, 0.1389, 0.7438], ["La", 0.992, 0.0389, 0.7698], ["O", 0.62, 0.964, 0.6816], ["O", 0.6812, 0.3483, 0.9644], ["O", 0.512, 0.0212, 0.6249], ["O", 0.18, 0.5305, 0.8447], ["La", 0.4832, 0.6132, 0.9331], ["O", 0.9901, 0.6447, 0.687], ["O", 0.49, 0.4787, 0.6271], ["O", 0.8883, 0.2762, 0.8584], ["O", 0.0849, 0.45, 0.7294], ["Ti", 0.3553, 0.2885, 0.7907], ["O", 0.044, 0.5633, 0.9042], ["Ti", 0.8171, 0.1127, 0.8372], ["O", 0.739, 0.7474, 0.9091], ["La", 0.7634, 0.9775, 0.9306], ["La", 0.3424, 0.4554, 0.7282], ["O", 0.9827, 0.958, 0.6241], ["O", 0.9755, 0.5237, 0.8018], ["O", 0.6702, 0.8351, 0.6257], ["La", 0.6397, 0.6568, 0.7986], ["O", 0.4936, 0.992, 0.9632], ["O", 0.4664, 0.7386, 0.8108], ["O", 0.3332, 0.6684, 0.6268], ["La", 0.5262, 0.1774, 0.9329], ["La", 0.8327, 0.5649, 0.9318], ["O", 0.1816, 0.3242, 0.9636], ["O", 0.3623, 0.4903, 0.8881], ["O", 0.6394, 0.6617, 0.8509], ["O", 0.0408, 0.8085, 0.7476], ["O", 0.1584, 0.8528, 0.9644], ["Ti", 0.1433, 0.0269, 0.7045], ["O", 0.5102, 0.4893, 0.9663], ["O", 0.3546, 0.1747, 0.9649], ["O", 0.692, 0.3654, 0.6246], ["La", 0.9514, 0.5267, 0.8554], ["O", 0.6462, 0.3861, 0.902], ["O", 0.6485, 0.8191, 0.9652], ["La", 0.2092, 0.7274, 0.7284], ["O", 0.9996, 0.8425, 0.8071], ["O", 0.4745, 0.2514, 0.6774], ["La", 0.4764, 0.1736, 0.7268], ["O", 0.7814, 0.7394, 0.6703], ["O", 0.2368, 0.1558, 0.7323], ["La", 0.6857, 0.2049, 0.6575], ["O", 0.9754, 0.1366, 0.819], ["O", 0.7441, 0.3169, 0.7286], ["O", 0.332, 0.4234, 0.6771], ["O", 0.201, 0.746, 0.781], ["O", 0.9105, 0.2587, 0.6837], ["O", 0.4895, 0.8213, 0.9084], ["La", 0.1388, 0.3083, 0.8659], ["O", 0.318, 0.6508, 0.9633], ["O", 0.2755, 0.2008, 0.8641], ["O", 0.9488, 0.9471, 0.7108]]}, "definitions": "The barrier for holes is the channel's valence edge less the insulator's, and that for electrons is the insulator's conduction edge less the channel's. By our own rule, the glass's valence edge passes over one filled level for every 20 anions, which in oxides usually puts it 0.2 to 0.7 eV under the highest, and with nitrogen can put it further. Its conduction edge passes over up to as many empty levels that are spread over fewer than ten atoms.", "run_times": ["r²SCAN and HSE06 on the channel's crystal (8 atoms): 8 s on 16 vCPUs (Intel Xeon).", "melt, quench and vibrations of the glass with PET-MAD, 6 runs (91 atoms): 893 to 1,368 s each on 4 vCPUs (AMD EPYC, Intel Xeon).", "r²SCAN relaxation of the glass in the DFT code, 6 runs (91 atoms): 183 to 804 s each on 16 vCPUs (AMD EPYC, Intel Xeon).", "levels of the glass in the DFT code, once with HSE06 and twice with dielectric-dependent PBE0, 6 runs (91 atoms): 216 to 385 s each on 16 vCPUs (AMD EPYC).", "melt and quench of the insulator on the channel with PET-MAD, 10 runs (271 atoms): 1,094 to 1,405 s each on 16 vCPUs (AMD EPYC).", "r²SCAN relaxation of the stack in the DFT code, 10 runs (367 atoms): 263 to 639 s each on 16 vCPUs (AMD EPYC, Intel Xeon)."]}